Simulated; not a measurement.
{"material": "amorphous SiO₂/largely crystalline HfO₂ with an oxide layer of 50% Tc and 50% Yb", "family": "dipole layers between amorphous silica and largely crystalline hafnia", "design": {"dopant": "Tc", "codopant": "Yb", "share": 50}, "added_cations_1e14_per_cm2": {"Tc": 3.63, "Yb": 3.63}, "method": "Learned potentials made this structure. NEP89 quenched the two films, and PET-MAD relaxed them, and then, with every mass set to 25 u, melted the middle of the stack at 5000 K, held it at 3200 K for 4.5 ps, cooled it to 1400 K in 9 ps and then to 100 K, and relaxed it. r²SCAN in VASP at 420 eV (PAW, Γ point, dipole correction) then relaxed it for up to 12 steps, towards 0.12 eV/Å. Atoms tagged 0 stayed where the potentials put them, and those tagged 2 moved as one body. A threshold shift is the vacuum step of a blank, which is the same stack with a layer of HfO₂, less this stack's. The learned potential is poor for open 4f shells, so it melted Lu in place of Yb, and only the DFT relaxation tells the two apart. There Yb is trivalent, with its 4f electrons held in the core, so their levels are left out of the gap. In trials with Tc alone, no chain of bonds joined the silica to the hafnia in 8 of 11 cells. The shift of such a cell is that of two separate faces with the oxide between them, and not of a bonded gate stack. Our DFT code has no PAW file of Eu, Gd or Yb with 4f in the core, so VASP calculated these cells. The undoped ones are our DFT code's.", "check_against_measurements": "This method missed its check: for six elements, differences between mean shifts were 0.32 V off, where 0.25 was allowed and predicting no change gives 0.44. That supports a large change's direction, and not its size. The other quantities are unchecked. No measured shift was compared for Tc. No measured shift was compared for Yb.", "limits": "There is no silicon channel, gate metal or fixed charge, and the layer was put at the interface by hand. The potentials have no explicit long-range electrostatics. PET-MAD's energies favour large dipoles more than r²SCAN's do, so it probably exaggerates differences between layers. The slab's free faces can set its gap. The melt's height is fixed by an assumed volume for each oxide, which the added thickness mostly repeats.", "note": "This is one small glass. Its step scatters from glass to glass by 0.6 to 1.2 V, depending on the layer, so only the mean of many is a prediction. A state's shares are of its weight inside VASP's PAW spheres, and another division would give other shares.", "zero_of_the_shifts": "The blank only adds HfO₂ to HfO₂, which should shift nothing, yet its vacuum step lies 0.26 ± 0.05 V from that of the stack with no layer, for an unknown cause. So the zero of these shifts is unsure by about that much, and those from the blank were mostly more negative than the measured ones.", "r2SCAN": {"vacuum_step_hafnia_less_silica_eV": -0.443, "slab_gap_eV": 0.856, "highest_filled_state_shares": {"O": 0.95, "Si": 0.0, "Hf": 0.05, "Yb": 0.0, "Tc": 0.0}, "lowest_empty_state_shares": {"O": 0.36, "Si": 0.0, "Hf": 0.03, "Yb": 0.03, "Tc": 0.59}, "threshold_shift_V": -0.441, "largest_force_left_eV_per_angstrom": 0.832, "dopants": {"Tc": {"effective_coordination_number": 3.95, "oxygen_bond_angstrom": 1.715, "share_of_its_oxygens_on_Si": 0.0, "share_of_its_oxygens_on_Hf": 0.38}, "Yb": {"effective_coordination_number": 5.32, "oxygen_bond_angstrom": 2.192, "share_of_its_oxygens_on_Si": 0.1, "share_of_its_oxygens_on_Hf": 0.76}}, "Si_O_Si_bridges": 47, "oxygens_on_one_Si": 2, "O_O_bonds": 0}, "structure_from_the_learned_potentials": {"cell_angstrom": [10.5, 10.5, 31.0], "elements": "O Si O O O O Si O O O Si O O Si O O Si Si Si O O Si O O O Si Si O Si O O O Si O O Si Si O O Si O Si O Si O O O O Si Si O O Si O O Si O O Si O O O O O O O Si O O O Si O O O Hf O O O O O Hf O O Hf O O Hf O O O Hf O O O Hf O O O Hf O Hf O O O O O O O O O O O Hf O O Hf Hf Hf O O Hf O O Hf Hf Hf Hf Hf Hf Hf O O O Hf Hf Hf O O O O O O Hf O O O O O Yb Yb Tc Tc Yb O O Tc O O O O O O O O O O O O O O Tc Yb", "tags": "0100100010110011011101001011001101001001100010000001001000010111011011111122122211121122122121122121112221121222221121222221212221111111211112121111111111111111111111111111", "positions_angstrom": [[7.891, 5.193, 6.524], [9.31, 1.882, 10.581], [6.822, 0.282, 8.254], [1.609, 0.13, 8.204], [1.879, 1.542, 10.487], [0.536, 1.276, 6.083], [8.693, 3.921, 7.188], [8.406, 7.182, 8.225], [3.99, 0.978, 12.115], [0.491, 7.145, 8.117], [8.915, 4.724, 10.274], [7.794, 1.802, 10.062], [2.058, 3.404, 5.574], [9.74, 7.282, 9.164], [9.785, 6.102, 10.292], [7.076, 8.918, 10.107], [4.563, 2.6, 8.462], [2.172, 8.243, 11.477], [3.561, 4.87, 11.925], [7.414, 5.073, 10.697], [5.439, 8.671, 7.957], [9.911, 9.516, 11.298], [3.94, 5.146, 5.435], [1.858, 6.798, 5.844], [3.037, 5.343, 10.442], [4.308, 0.776, 6.134], [6.115, 5.936, 11.065], [1.0, 9.391, 11.576], [6.03, 9.64, 9.107], [7.02, 7.79, 6.051], [10.339, 5.425, 17.956], [6.06, 9.699, 12.383], [7.302, 1.797, 8.52], [9.788, 8.754, 9.851], [4.41, 7.724, 5.689], [0.564, 7.515, 6.521], [7.144, 8.663, 11.717], [9.622, 7.086, 5.893], [4.414, 2.258, 5.385], [3.23, 2.07, 11.201], [9.62, 0.624, 11.536], [1.221, 1.483, 9.006], [6.127, 2.892, 8.56], [3.434, 6.524, 6.171], [5.184, 4.876, 11.848], [3.928, 3.719, 7.508], [5.436, 10.142, 5.776], [4.317, 1.161, 7.725], [8.194, 6.815, 6.645], [3.628, 3.622, 5.919], [8.135, 2.38, 7.236], [1.609, 7.04, 12.331], [0.884, 2.815, 6.503], [3.536, 6.479, 7.781], [10.138, 1.556, 9.234], [1.424, 10.497, 6.582], [8.848, 4.271, 8.749], [2.868, 0.084, 5.846], [5.616, 8.594, 6.34], [9.534, 3.432, 11.101], [0.703, 9.109, 6.264], [6.626, 7.158, 12.004], [3.014, 3.317, 12.239], [4.833, 10.143, 10.089], [10.112, 3.799, 6.415], [4.078, 2.646, 9.977], [3.602, 6.553, 9.432], [1.507, 2.741, 8.019], [5.203, 6.563, 9.85], [8.688, 8.856, 12.184], [4.612, 10.027, 11.709], [2.718, 7.825, 9.966], [1.388, 10.403, 15.913], [7.914, 9.043, 20.476], [10.042, 0.589, 24.086], [8.294, 9.973, 23.799], [10.139, 8.601, 21.713], [6.542, 9.651, 25.61], [8.293, 7.25, 23.606], [8.29, 2.0, 23.599], [8.468, 7.405, 21.477], [9.884, 0.591, 18.143], [4.786, 9.516, 15.67], [4.791, 8.504, 25.188], [10.046, 6.024, 21.971], [6.332, 4.827, 17.889], [1.291, 8.506, 25.191], [1.291, 4.727, 23.801], [8.697, 6.444, 19.813], [4.791, 9.974, 23.796], [8.291, 3.251, 25.185], [1.133, 3.502, 19.396], [8.292, 4.725, 23.799], [9.283, 10.478, 15.57], [6.507, 10.416, 20.124], [3.043, 1.958, 25.555], [3.046, 7.21, 25.563], [8.186, 3.863, 19.915], [6.542, 5.838, 24.09], [0.031, 8.232, 14.421], [6.373, 4.796, 20.137], [1.338, 8.567, 19.621], [4.789, 4.726, 23.8], [6.538, 7.21, 25.558], [6.541, 1.959, 25.553], [3.031, 6.087, 21.942], [6.464, 3.449, 21.724], [4.788, 7.251, 23.603], [4.64, 0.908, 19.944], [4.789, 2.0, 23.599], [10.038, 1.957, 25.558], [1.291, 9.975, 23.798], [3.041, 0.589, 24.084], [1.288, 7.253, 23.609], [8.167, 1.112, 19.96], [8.271, 2.388, 21.472], [8.293, 8.503, 25.189], [9.974, 4.863, 20.05], [3.04, 9.652, 25.611], [1.288, 2.002, 23.601], [4.79, 3.251, 25.185], [10.043, 9.65, 25.614], [10.039, 7.208, 25.567], [1.278, 7.469, 21.524], [10.041, 5.841, 24.093], [1.249, 2.178, 21.395], [1.29, 3.253, 25.187], [6.543, 0.588, 24.083], [3.04, 5.841, 24.092], [1.321, 3.963, 17.287], [3.071, 0.804, 21.97], [2.913, 3.31, 21.555], [6.466, 0.858, 21.94], [1.058, 7.0, 18.208], [4.661, 7.335, 21.497], [4.687, 2.271, 21.456], [6.541, 4.399, 25.613], [6.58, 6.315, 21.807], [10.315, 2.64, 16.352], [1.754, 7.703, 16.283], [4.777, 6.15, 19.924], [10.041, 4.398, 25.615], [3.065, 10.054, 20.265], [3.039, 4.399, 25.615], [2.956, 8.614, 21.677], [1.207, 6.094, 20.073], [7.726, 1.872, 16.946], [9.999, 0.903, 21.944], [9.933, 10.126, 20.216], [3.044, 4.805, 19.983], [5.007, 9.167, 17.298], [9.278, 1.291, 16.721], [1.74, 6.579, 14.351], [5.443, 7.544, 17.436], [5.107, 8.941, 20.425], [0.439, 9.018, 15.911], [2.837, 2.91, 16.674], [1.394, 0.699, 20.038], [4.84, 3.575, 19.838], [3.304, 5.463, 13.403], [3.526, 8.916, 12.138], [3.525, 9.503, 18.164], [10.094, 8.478, 17.391], [2.456, 5.559, 17.933], [6.99, 5.887, 15.388], [10.091, 3.383, 21.527], [4.25, 5.596, 15.941], [5.641, 3.466, 15.441], [1.465, 4.745, 15.31], [6.304, 10.139, 17.973], [5.851, 4.993, 16.228], [3.33, 3.752, 14.892]]}, "structure_after_r2SCAN": {"cell_angstrom": [10.5, 10.5, 31.0], "elements": "O Si O O O O Si O O O Si O O Si O O Si Si Si O O Si O O O Si Si O Si O O O Si O O Si Si O O Si O Si O Si O O O O Si Si O O Si O O Si O O Si O O O O O O O Si O O O Si O O O Hf O O O O O Hf O O Hf O O Hf O O O Hf O O O Hf O O O Hf O Hf O O O O O O O O O O O Hf O O Hf Hf Hf O O Hf O O Hf Hf Hf Hf Hf Hf Hf O O O Hf Hf Hf O O O O O O Hf O O O O O Yb Yb Tc Tc Yb O O Tc O O O O O O O O O O O O O O Tc Yb", "tags": "0100100010110011011101001011001101001001100010000001001000010111011011111122122211121122122121122121112221121222221121222221212221111111211112121111111111111111111111111111", "positions_angstrom": [[7.891, 5.193, 6.524], [9.303, 1.895, 10.588], [6.822, 0.282, 8.254], [1.609, 0.13, 8.204], [1.894, 1.525, 10.474], [0.536, 1.276, 6.083], [8.693, 3.921, 7.188], [8.406, 7.182, 8.225], [4.006, 0.979, 12.113], [0.491, 7.145, 8.117], [8.884, 4.727, 10.278], [7.792, 1.807, 10.059], [2.058, 3.404, 5.574], [9.74, 7.282, 9.164], [9.748, 6.109, 10.298], [7.075, 8.914, 10.103], [4.563, 2.6, 8.462], [2.175, 8.312, 11.423], [3.491, 4.846, 11.903], [7.367, 5.034, 10.695], [5.439, 8.671, 7.957], [9.921, 9.538, 11.27], [3.94, 5.146, 5.435], [1.858, 6.798, 5.844], [3.004, 5.344, 10.416], [4.308, 0.776, 6.134], [6.088, 5.927, 11.085], [1.037, 9.491, 11.435], [6.03, 9.64, 9.107], [7.02, 7.79, 6.051], [9.527, 6.028, 17.707], [6.074, 9.693, 12.388], [7.302, 1.797, 8.52], [9.776, 8.757, 9.835], [4.41, 7.724, 5.689], [0.564, 7.515, 6.521], [7.155, 8.659, 11.71], [9.622, 7.086, 5.893], [4.414, 2.258, 5.385], [3.237, 2.052, 11.191], [9.605, 0.636, 11.543], [1.221, 1.483, 9.006], [6.127, 2.892, 8.56], [3.434, 6.524, 6.171], [5.117, 4.932, 11.909], [3.928, 3.719, 7.508], [5.436, 10.142, 5.776], [4.317, 1.161, 7.725], [8.194, 6.815, 6.645], [3.628, 3.622, 5.919], [8.135, 2.38, 7.236], [1.528, 7.173, 12.309], [0.884, 2.815, 6.503], [3.536, 6.479, 7.781], [10.14, 1.568, 9.244], [1.424, 10.497, 6.582], [8.848, 4.271, 8.749], [2.868, 0.084, 5.846], [5.616, 8.594, 6.34], [9.515, 3.443, 11.109], [0.703, 9.109, 6.264], [6.641, 7.153, 11.995], [2.949, 3.296, 12.196], [4.841, 10.146, 10.094], [10.112, 3.799, 6.415], [4.089, 2.65, 9.98], [3.599, 6.55, 9.423], [1.507, 2.741, 8.019], [5.192, 6.549, 9.857], [8.704, 8.855, 12.156], [4.63, 10.033, 11.716], [2.741, 7.843, 9.945], [0.987, 11.004, 15.653], [7.018, 9.581, 20.169], [9.179, 1.243, 23.791], [7.432, 10.627, 23.504], [9.277, 9.175, 21.323], [5.68, 10.305, 25.316], [7.43, 7.903, 23.312], [7.427, 2.653, 23.304], [7.58, 8.003, 21.225], [8.836, 0.799, 17.681], [3.924, 10.605, 15.361], [3.928, 9.157, 24.893], [9.154, 6.652, 21.644], [5.553, 5.582, 17.646], [0.428, 9.159, 24.896], [0.428, 5.38, 23.506], [7.478, 6.784, 19.682], [3.928, 10.628, 23.501], [7.428, 3.904, 24.89], [0.246, 4.069, 19.159], [7.429, 5.378, 23.504], [9.008, 11.02, 14.981], [5.672, 11.02, 19.854], [2.18, 2.612, 25.26], [2.183, 7.863, 25.269], [7.379, 4.31, 19.582], [5.679, 6.492, 23.795], [0.072, 8.868, 13.988], [5.69, 5.49, 19.964], [0.553, 9.111, 19.257], [3.926, 5.38, 23.505], [5.675, 7.864, 25.264], [5.678, 2.612, 25.258], [2.178, 6.732, 21.642], [5.718, 4.116, 21.49], [3.925, 7.904, 23.309], [3.834, 1.557, 19.685], [3.926, 2.654, 23.304], [9.175, 2.611, 25.263], [0.428, 10.629, 23.504], [2.178, 1.243, 23.789], [0.425, 7.906, 23.314], [7.352, 1.653, 19.668], [7.456, 2.954, 21.182], [7.43, 9.156, 24.895], [9.082, 5.421, 19.801], [2.177, 10.305, 25.316], [0.425, 2.656, 23.306], [3.927, 3.904, 24.89], [9.18, 10.303, 25.32], [9.176, 7.861, 25.272], [0.438, 8.086, 21.224], [9.178, 6.494, 23.798], [0.422, 2.797, 21.105], [0.427, 3.906, 24.892], [5.68, 1.241, 23.788], [2.177, 6.494, 23.797], [0.501, 4.452, 17.113], [2.216, 1.444, 21.673], [2.086, 3.912, 21.252], [5.646, 1.508, 21.639], [0.334, 7.508, 17.962], [3.801, 7.985, 21.224], [3.906, 2.941, 21.171], [5.678, 5.052, 25.318], [5.692, 6.978, 21.62], [9.548, 3.097, 16.221], [1.508, 8.288, 16.123], [4.006, 6.796, 19.683], [9.178, 5.052, 25.32], [2.259, 10.723, 20.007], [2.176, 5.052, 25.32], [2.081, 9.252, 21.375], [0.34, 6.667, 19.802], [6.954, 2.053, 16.008], [9.151, 1.527, 21.649], [9.081, 10.753, 19.921], [2.296, 5.424, 19.755], [4.154, 10.001, 16.922], [8.574, 1.642, 16.22], [1.797, 6.818, 14.324], [4.516, 8.355, 16.823], [4.232, 9.601, 20.168], [0.282, 9.48, 15.548], [2.039, 3.325, 16.738], [0.536, 1.297, 19.744], [4.092, 4.241, 19.616], [3.065, 5.434, 13.339], [3.533, 8.924, 12.136], [2.719, 10.278, 17.861], [9.6, 8.955, 16.723], [1.67, 6.049, 17.698], [6.187, 6.434, 15.085], [9.256, 4.006, 21.27], [3.437, 6.132, 15.746], [4.903, 3.969, 15.404], [0.952, 5.096, 15.091], [5.477, 10.819, 17.703], [5.074, 5.596, 16.002], [2.695, 3.837, 14.902]]}, "run_times": ["melt and quench of 2 cells with the learned potential PET-MAD, 64 runs (172 atoms): 3,918 to 6,129 s each on 4 vCPUs (AMD EPYC).", "r²SCAN relaxation in VASP, 125 runs (172 atoms): 1,512 to 23,569 s each on 16 vCPUs (AMD EPYC, Intel Xeon).", "HSE06 single point in VASP, 4 runs (172 atoms): 1,584 to 2,868 s each on 16 vCPUs (AMD EPYC).", "r²SCAN relaxation in VASP, with no result as it passed its time limit, 2 runs: 24,004 s each on 16 vCPUs (AMD EPYC)."]}